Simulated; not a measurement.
{"formula": "Mg2Si5N8", "space_group": "Cc", "property": "Pockels effect", "method": {"name": "r²SCAN perturbation theory for χ⁽²⁾, the Raman tensors, the Born charges and the vibrations at Γ, in a clamped cell at 0 K and at low optical frequency", "program": "The DFT code for χ⁽²⁾, the Raman tensors and the refractive indices for the vibrations, the Born charges and the clamped permittivity for the crystal's structure, with our own scripts for combining those by Veithen, Gonze and Ghosez's formula", "known_error": "In our tests on ten bulk crystals with gaps over 1.5 eV in r²SCAN, a main entry was typically 16% from the measured one and 0.6 to 1.3 times it, but three or four times off against films of AlN and GaN, and other entries were rougher."}, "notes": ["r is in Voigt's notation, with x along a, y along b and z normal to both. Symmetry gives the entries that aren't listed, and all change sign in the inverted crystal.", "Each largest value is over all polarisations of the light and directions of the field. The field's sense, which isn't given, is the one that makes r positive, and its parts' signs follow that.", "A field E changes the refractive index n by −n³rE/2.", "The electrons' and the ions' parts are given for the six largest entries only.", "The remaining notes are on the crystal's structure and ground state.", "The gap in r²SCAN is typically 20 to 30% too narrow, by our tests."], "values": {"largest_r_pm_per_V": 0.47, "largest_n3r_pm_per_V": 3.68, "largest_n3r_over_the_permittivity_along_the_field_pm_per_V": 0.31, "of_the_largest_r": {"light_polarised": "at θ = 35° from z and φ = 180° from x", "field": "at θ = 26° from z and φ = 0° from x", "electrons_part_pm_per_V": 0.32, "ions_part_pm_per_V": 0.15, "clamped_permittivity_along_the_field": 12.0, "vibrations_that_give_most": [{"frequency_cm-1": 177, "part_pm_per_V": 0.19, "kinetic_energy": "57% on N and 34% on Mg"}, {"frequency_cm-1": 260, "part_pm_per_V": 0.15, "kinetic_energy": "56% on Mg, 23% on N and 21% on Si"}]}, "of_the_largest_n3r_over_the_permittivity": {"light_polarised": "at θ = 30° from z and φ = 180° from x", "field": "at θ = 6° from z and φ = 0° from x", "refractive_index": 1.99, "r_pm_per_V": 0.44, "electrons_part_pm_per_V": 0.38, "ions_part_pm_per_V": 0.07, "clamped_permittivity_along_the_field": 11.2, "vibrations_that_give_most": [{"frequency_cm-1": 260, "part_pm_per_V": 0.17, "kinetic_energy": "56% on Mg, 23% on N and 21% on Si"}, {"frequency_cm-1": 164, "part_pm_per_V": -0.15, "kinetic_energy": "68% on Mg, 21% on N and 11% on Si"}]}, "r_pm_per_V": {"r53": -0.31, "r33": 0.27, "r11": 0.26, "r21": 0.21, "r13": -0.14, "r51": -0.14, "r62": 0.06, "r23": 0.04, "r31": -0.02, "r42": 0.01}, "electrons_parts_pm_per_V": {"r53": -0.26, "r33": 0.25, "r11": 0.1, "r21": 0.07, "r13": -0.09, "r51": -0.09}, "ions_parts_pm_per_V": {"r53": -0.04, "r33": 0.02, "r11": 0.16, "r21": 0.14, "r13": -0.05, "r51": -0.05}, "refractive_indices_for_light_polarised": {"along b": 1.956, "at θ = 10° from z and φ = 0° from x": 1.986, "at θ = 80° from z and φ = 180° from x": 1.995}}, "structure": {"cell": {"a": 14.104, "b": 5.356, "c": 9.542, "beta": 110.98}, "sites": [["Mg", "4a", 0, 0.2368, 0], ["Mg", "4a", 0.0514, 0.2595, 0.6291], ["Si", "4a", 0.0288, 0.2249, 0.3183], ["Si", "4a", 0.2192, 0.0047, 0.0171], ["Si", "4a", 0.2253, 0.3119, 0.271], ["Si", "4a", 0.3319, 0.1856, 0.823], ["Si", "4a", 0.3348, 0.4938, 0.5812], ["N", "4a", 0.0937, 0.0455, 0.4749], ["N", "4a", 0.1007, 0.3964, 0.2335], ["N", "4a", 0.2461, 0.0152, 0.3549], ["N", "4a", 0.2585, 0.2783, 0.1142], ["N", "4a", 0.2898, 0.2257, 0.6319], ["N", "4a", 0.3165, 0.4858, 0.891], ["N", "4a", 0.4561, 0.0886, 0.8958], ["N", "4a", 0.4628, 0.4819, 0.6742]], "relaxed_in": "r²SCAN", "starting_structure": "a calculated one from the Open Quantum Materials Database"}, "ground_state": {"method": "r²SCAN", "program": "dft", "energy_above_hull_meV_per_atom": 56, "magnetic_order": "none"}, "notes_on_the_results": {"notes": ["The electrons' response keeps r²SCAN's own gap, which is about 3.9 eV on its k-mesh, though a mesh can miss the band edges. The cell is clamped, as above its acoustic resonances, so the part that a piezoelectric strain adds is left out.", "The product n³r is largest for about the same light and field as r.", "The structure was relaxed with older ones. The vibrations and the Born charges have the older ones too."]}, "run_times": {"this_property": ["r²SCAN DFPT Γ-point phonons, permittivity and Born charges with their ground state (30 atoms, 30 k-points, further k-points of its own for the field's response): 1.7 min on 16 vCPUs (AMD EPYC).", "r²SCAN DFPT Raman tensors and χ⁽²⁾ with their ground state (30 atoms, 18 k-points, further k-points of its own for the field's response): 3.8 min on 16 vCPUs (Intel Xeon).", "Together these used 88 vCPU-minutes."]}}